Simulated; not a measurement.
{"formula": "ZrMoN2", "space_group": "Pnma", "property": "electric field gradients and quadrupole couplings", "method": {"name": "r²SCAN", "program": "dft", "known_error": "In our tests on 74 crystals, 83 quadrupole couplings of various elements lay typically 10% from the measured ones, and within 25% four times in five, though small ones can be far off."}, "notes": ["The gradients are for atoms at rest. Vzz is the tensor's principal value of largest size. A coupling is the size of eQVzz/h, for the isotope's tabulated quadrupole moment Q (Stone, IAEA, INDC(NDS)-0833, 2021). A site's number counts its element's sites in the structure's order."], "caution": "Some of these results are doubtful; see the notes after them.", "values": {"sites": {"Zr": {"Vzz_1e21_V_per_m2": 3.41, "asymmetry": 0.59, "isotope": "91Zr", "quadrupole_coupling_size_MHz": 14.5, "highest_NQR_line_MHz": 4.11}, "Mo": {"Vzz_1e21_V_per_m2": 1.86, "asymmetry": 1.0, "isotope": "95Mo", "quadrupole_coupling_size_MHz": 0.988, "highest_NQR_line_MHz": 0.261}, "N1": {"Vzz_1e21_V_per_m2": 1.97, "asymmetry": 0.34, "Vzz_axis": "towards a neighbouring Mo", "isotope": "14N", "quadrupole_coupling_size_MHz": 0.972, "highest_NQR_line_MHz": 0.812}, "N2": {"Vzz_1e21_V_per_m2": -0.98, "asymmetry": 0.89, "Vzz_axis": "at 50° to its shortest bond (to Mo)", "isotope": "14N", "quadrupole_coupling_size_MHz": 0.486, "highest_NQR_line_MHz": 0.472}}}, "structure": {"cell": {"a": 5.521, "b": 3.051, "c": 10.464}, "sites": [["Zr", "4c", 0.088, 0.25, 0.1522], ["Mo", "4c", 0.4293, 0.25, 0.9072], ["N", "4c", 0.1602, 0.25, 0.7548], ["N", "4c", 0.277, 0.25, 0.5]], "relaxed_in": "r²SCAN", "starting_structure": "a calculated one from the Alexandria database"}, "ground_state": {"method": "r²SCAN", "program": "dft", "energy_above_hull_meV_per_atom": 0, "magnetic_order": "none"}, "notes_on_the_results": {"notes": ["By Löwdin's projections, N1's p orbital along the axis of Vzz holds 1.36 electrons, and the two across it 1.44 each on average; N2's p orbital along the axis of Vzz holds 1.42 electrons, and the two across it 1.39 each on average. These counts move charge from anions to cations, so they compare only between sites with like neighbours, and to about 0.03 electron. In our tests an imbalance of under 0.2 electron followed the gradient poorly.", "At Zr and Mo, a coarser mesh of k-points may change the gradient by up to a quarter, or by 0.04 × 10²¹ V/m² where it is small.", "Where the asymmetry is near 1, Vzz's sign and axis say little."]}, "run_times": {"this_property": ["r²SCAN single point with electric field gradients, 2 runs (16 atoms): 6 s (504 k-points) and 15 s (1,100 k-points) on 16 vCPUs (AMD EPYC).", "r²SCAN single point (16 atoms, 504 k-points): 13 s on 16 vCPUs (AMD EPYC).", "Together these used 9.1 vCPU-minutes."]}}